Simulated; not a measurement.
{"formula": "BaB6", "space_group": "Pm-3m", "property": "relaxed structure and ground state", "method": {"name": "r²SCAN", "program": "VASP 6.6.1", "in_general": "The crystal is relaxed with density functional theory in VASP, a plane-wave PAW code, using r²SCAN, a meta-GGA functional, with spin. DFT starts from a learned potential's guess (PET-MAD or PET-OMat) where that lies near the starting structure, and from the starting structure too where the guess goes far. A few collinear magnetic orders are tried wherever a moment survives, and the relaxation keeps the starting symmetry unless such an order lowers it. All this is at 0 K, for perfectly ordered crystals, without zero-point energy, spin–orbit coupling, a Hubbard U or long-range dispersion forces. VASP gives the energies, forces and stresses, and our own optimiser moves the atoms and the cell, with the stress corrected for the finite cutoff."}, "structure": {"cell": {"a": 4.267}, "sites": [["Ba", "1a", 0, 0, 0], ["B", "6f", 0.2054, 0.5, 0.5]], "relaxed_in": "r²SCAN", "starting_structure": "a measured one from the Crystallography Open Database", "before_relaxation": {"space_group": "Pm-3m", "cell": {"a": 4.268}, "sites": [["Ba", "1a", 0, 0, 0], ["B", "6f", 0.207, 0.5, 0.5]]}}, "values": {"volume_Å3_per_atom": 11.1, "density_g_per_cm3": 4.32, "formation_energy_eV_per_atom": -0.505, "cohesive_energy_eV_per_atom": 6.08, "band_gap_eV": 0.0, "magnetic_order": "none"}, "measured": ["Measured at an unlisted temperature: a = 4.268 Å (Comptes Rendus Hebdomadaires des Seances de l'Academie des Sciences 234, 2621, 1952; COD 1009052). The relaxed volume is 0.1% smaller. In the measured cell, the relaxed fractional coordinates put every atom within 0.01 Å of its measured place."], "notes_on_the_results": {"notes": ["Relaxed BaB₆: space group Pm-3m, 7 atoms in the primitive cell, 11.10 Å³ per atom, 4.32 g/cm³", "Neighbours: Ba has 24 B at 3.14 Å. B has 5 B (1 at 1.75 and 4 at 1.78 Å) and 4 Ba at 3.14 Å.", "Formation energy: −0.505 eV per atom, from bcc Ba (space group Im-3m) and α-rhombohedral B (space group R-3m).", "Magnetism: no moments survive from a start with parallel spins.", "Band gap (r²SCAN): none, or under 0.05 eV, as the valence and conduction bands touch or nearly do. They are at most 0.01 eV apart, and the search goes no further. The density of states at the Fermi level, averaged over about 0.1 eV, is under 0.02 per eV per atom."]}, "run_times": {"this_calculation": ["VASP, r²SCAN single point, 2 runs (7 atoms): 20 s (54 k-points, spin-polarised, light settings) and 36 s (9×9×9 k-mesh) on 4 vCPUs.", "The learned potential PET-OMat, finite-difference Hessian to precondition DFT's relaxation, 2 runs (7 atoms): 9 to 10 s each on 4 vCPUs (Intel Xeon).", "VASP, r²SCAN relaxation, 2 runs (7 atoms, 2 steps): 29 s (128 k-points) and 47 s (256 k-points) on 4 vCPUs.", "VASP, r²SCAN single point with band energies (7 atoms, 9×9×9 k-mesh, bands at 274 k-points): 2.4 min on 4 vCPUs (Intel Xeon).", "Together these used 20 vCPU-minutes."]}}